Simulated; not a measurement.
{"formula": "HgCd4Te5", "space_group": "R3m", "property": "lattice thermal conductivity", "of": {"temperature_K": 300}, "method": {"name": "the phonons' Boltzmann equation with three-phonon, four-phonon and isotope scattering, and wave-like tunnelling between branches, on forces from r²SCAN+rVV10", "program": "The DFT code, phono3py 4.13 and FourPhonon 1.3, with our own scripts for the force constants", "known_error": "In our test of r²SCAN near 300 K on 7 crystals with such strongly damped phonons, it was typically a factor of 1.4 from the measured value, and mostly too low."}, "notes": ["Hg and Cd are ordered here on sites with like surroundings, over which a real sample may mix them at random. The conductivity is the ordered model's. Scattering by disorder is left out, so the disordered alloy's may be several times lower, above all where it mixes unlike masses.", "The conductivity is a mean over directions, for the perfect lattice as it is at 0 K, whether or not that survives to this temperature.", "The force constants were fitted to the forces in 142 randomly displaced supercells, with Born charges found by perturbation theory with r²SCAN.", "The strongest bonds set the cubic forces' share, which says little of a loosely held atom.", "The carriers' medians are weighted by the heat that each mode carries, and that of the free path needn't be the product of the other two. These medians follow whichever modes still carry the heat, so more scattering can raise them.", "Branches are counted from the lowest at each wavevector.", "The phonons' mesh has 867 wavevectors, and a listed mode's share of the heat is that of all its equivalent wavevectors together. The modes nearest Γ also stand for the longer waves that the mesh misses, so their shares, and those of the lowest frequencies, depend on the mesh. The four-phonon rates are sampled at random, so the lifetime and share of a mode that is scattered mostly that way can be far off.", "Tunnelling between branches is in the conductivity, and is left out of the shares of the heat and of the medians.", "The grains' walls are taken to scatter every phonon. The values by axis within one grain have the bulk crystal's tunnelling.", "An element's sites are numbered in the order in which the structure lists them.", "Wavevectors q are in the reciprocal axes of the conventional cell.", "The values leave out spin–orbit coupling.", "The remaining notes are on the crystal's structure and ground state.", "The ground state's two gaps alone don't show whether spin–orbit coupling has inverted the bands.", "Without spin–orbit coupling, a narrow gap in r²SCAN+rVV10 of a compound of Sb, Te, Hg or Tl can be too wide as well as too narrow.", "With spin–orbit coupling a gap in r²SCAN+rVV10 is usually too narrow, unless the bands are inverted, so it needn't be nearer the real one than the gap without."], "caution": "Some of these results are doubtful; see the notes after them.", "values": {"conductivity_W_per_m_K": 1.3, "conductivity_by_axis_W_per_m_K": {"a": 1.5, "b": 1.5, "c": 1.0}, "isotopically_pure_conductivity_W_per_m_K": 1.3, "conductivity_in_100_nm_grains_W_per_m_K": 0.98, "conductivity_by_axis_within_one_100_nm_grain_W_per_m_K": {"a": 1.2, "b": 1.2, "c": 0.61}, "frequency_below_which_heat_is_carried_in_100_nm_grains_cm-1": {"50%": 34, "90%": 81}, "percent_of_heat_by_the_lowest_three_branches_in_100_nm_grains": 24, "lattice_thermal_diffusivity_mm2_per_s": 1.1, "isochoric_heat_capacity_MJ_per_m3_K": 1.17, "heat_carriers": {"median_free_path_nm": 22, "median_speed_km_per_s": 1.4, "median_lifetime_ps": 15, "percent_of_heat_capacity_that_carries_half_the_heat": 1.5}, "frequency_below_which_heat_is_carried_cm-1": {"50%": 29, "90%": 72}, "percent_of_heat_by_frequency_cm-1": {"0 to 10": 13, "10 to 20": 24, "20 to 30": 14, "30 to 40": 21, "40 to 50": 8, "50 to 60": 5, "60 to 70": 4, "70 to 80": 4, "80 to 90": 3, "over 90": 4}, "percent_of_heat_by_branch": {"1": 14, "2": 16, "3": 7, "4": 4, "5": 5, "6": 4, "7 to 30": 50}, "modes_that_carry_the_most_heat": [{"branch": 1, "at": "q = (1/17, 0, 0)", "equivalent_wavevectors": 6, "frequency_cm-1": 6, "speed_km_per_s": 1.5, "lifetime_ps": 200, "percent_of_heat": 4.8}, {"branch": 2, "at": "q = (1/17, 0, 0)", "equivalent_wavevectors": 6, "frequency_cm-1": 7, "speed_km_per_s": 1.5, "lifetime_ps": 180, "percent_of_heat": 4.3}, {"branch": 3, "at": "q = (1/17, 0, 0)", "equivalent_wavevectors": 6, "frequency_cm-1": 16, "speed_km_per_s": 3.1, "lifetime_ps": 29, "percent_of_heat": 3.1}, {"branch": 7, "at": "q = (0, 0, 1)", "equivalent_wavevectors": 2, "frequency_cm-1": 20, "speed_km_per_s": 3.2, "lifetime_ps": 49, "percent_of_heat": 2.8}, {"branch": 2, "at": "q = (0, 1/17, 1)", "equivalent_wavevectors": 6, "frequency_cm-1": 14, "speed_km_per_s": 1.8, "lifetime_ps": 73, "percent_of_heat": 2.7}, {"branch": 7, "at": "q = (0, 1/17, 1)", "equivalent_wavevectors": 6, "frequency_cm-1": 25, "speed_km_per_s": 2.7, "lifetime_ps": 23, "percent_of_heat": 1.9}, {"branch": 1, "at": "q = (1/17, 0, 1)", "equivalent_wavevectors": 6, "frequency_cm-1": 11, "speed_km_per_s": 1.4, "lifetime_ps": 77, "percent_of_heat": 1.8}, {"branch": 10, "at": "q = (1/17, 1/17, 1)", "equivalent_wavevectors": 12, "frequency_cm-1": 33, "speed_km_per_s": 2.2, "lifetime_ps": 17, "percent_of_heat": 1.5}], "heat_capacity_weighted_anharmonic_linewidth_percent_of_frequency": 4.7, "that_linewidth_without_four_phonon_scattering_percent": 2.6, "cubic_forces_at_classical_thermal_displacements_percent_of_harmonic": 25, "four_phonon_percent_of_heat_carrying_phonons_scattering": 37, "tunnelling_percent_of_conductivity": 8}, "structure": {"cell": {"a": 4.61, "c": 56.435}, "sites": [["Hg", "3a", 0, 0, 0], ["Cd", "3a", 0, 0, 0.2], ["Cd", "3a", 0, 0, 0.3999], ["Cd", "3a", 0, 0, 0.5999], ["Cd", "3a", 0, 0, 0.8], ["Te", "3a", 0, 0, 0.0501], ["Te", "3a", 0, 0, 0.25], ["Te", "3a", 0, 0, 0.45], ["Te", "3a", 0, 0, 0.6499], ["Te", "3a", 0, 0, 0.85]], "relaxed_in": "r²SCAN+rVV10", "starting_structure": "a calculated one from the Alexandria database"}, "ground_state": {"method": "r²SCAN+rVV10", "program": "dft", "energy_above_hull_meV_per_atom": 2, "magnetic_order": "none"}, "notes_on_the_results": {"notes": ["The conductivity would be 88% higher without four-phonon scattering, and 1% lower in the relaxation-time approximation. The rise without four-phonon scattering is more than those collisions' share suggests, partly since it rests on modes with little other scattering, which are sampled coarsely.", "Our own correction for the longest sound waves, which phono3py's mesh samples poorly, gives 10% of the conductivity.", "Tunnelling isn't calculated again for the mean values without four-phonon scattering, with one isotope of each element and in grains, but is held at 0.11 W/(m K).", "By the fitted force constants, the lowest optical mode at Γ is 17 cm⁻¹, moving the atoms mostly perpendicular to c, with 49% of its kinetic energy on Hg, 36% on Te (21% on Te4) and 15% on Cd; and the lowest mode of the waves that double the cell, at q = (0, 0, 3/2), is 11 cm⁻¹, moving the atoms mostly perpendicular to c, with 42% of its kinetic energy on Te (21% on Te4), 39% on Hg and 19% on Cd. Under 40 cm⁻¹ the fit can be off by tens of cm⁻¹, and can hide a weak instability.", "At 300 K its phonons are strongly damped. Heat then also shifts their frequencies, which is left out, and can change the value by a third or more.", "A separate calculation of its harmonic spectrum, by frozen waves, found no imaginary mode at its own wavevectors."]}, "run_times": {"this_property": ["Drawing of randomly displaced supercells: 2 s on 4 vCPUs (AMD EPYC).", "r²SCAN+rVV10 single point, 142 runs: from 13 s (30 atoms, 4 k-points) to 3.4 min (50 atoms, 20 k-points) on 4 vCPUs, summing to 1.8 h.", "r²SCAN+rVV10 single point, 4 runs (4 k-points): from 10 s (40 atoms) to 15 s (50 atoms) on 16 vCPUs (AMD EPYC), summing to 51 s.", "r²SCAN DFPT permittivity and Born charges with their ground state (10 atoms, 128 k-points, further k-points of its own for the field's response): 1.7 min on 16 vCPUs (AMD EPYC).", "phono3py and FourPhonon, phonon Boltzmann transport with three-phonon scattering and randomly sampled four-phonon processes, after a fit of force constants to given forces (10 atoms, 867 three-phonon q-points): 2.3 min on 16 vCPUs (AMD EPYC).", "Together these used 8.3 vCPU-hours."]}}